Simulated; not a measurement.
{"formula": "Sc2MnGa8", "space_group": "P4/mmm", "property": "orbital make-up of the electronic states", "method": {"name": "r²SCAN, with Löwdin's projections of the states", "program": "our DFT code", "known_error": "In our tests on 61 crystals, our DFT code and VASP agreed within 0.05 eV on a centre and 1 point on a share nine times in ten, but another choice of orbitals often changes a share by 10 to 60% of itself, and typically moves a centre by 0.1 eV, or by 0.3 for an early metal's d and 0.7 for a metal's p."}, "notes": ["Our DFT code projects the states on free atoms' orbitals, made orthogonal by Löwdin's method, and our own script averages over energy, so counts and shares are approximate.", "A shell's centre is the mean energy of the middle 80% of its filled states, over all its element's atoms, and its marks are the means around their 10% and 90% points. Its count includes its share of the bonds, so a formally empty shell has one too.", "Energies are from the Fermi level, and states are counted down to −12 eV, or −17 for Sc 3d, Ga 4s and Ga 4p. A shell may have gaps between its marks, so its centre is a mean and needn't be a level. Weight in a distant band can pull a mark far out, and the centre too.", "Densities of states are of both spins, and are converged to about 5%, except beside narrow peaks and in dips. Those at the Fermi level are averaged over about 0.1 eV, so beside a steep edge they take in its tail.", "The rest of the states lies in shells that aren't named, such as most elements' outer s, or in no orbital, as between the atoms. Most metals' empty p shells aren't projected on, so their neighbours' counts and shares take in part of that weight.", "The d shell of Sc is wide enough to take in part of the neighbours' states, so its weight in the filled states and at the Fermi level can be too high.", "The remaining notes are on the crystal's structure and ground state.", "r²SCAN can give a metal moments that are too large, or that the real one lacks, and can choose the wrong order."], "structure": {"cell": {"a": 4.085, "c": 11.018}, "sites": [["Sc", "2g", 0, 0, 0.3165], ["Mn", "1a", 0, 0, 0], ["Ga", "2e", 0, 0.5, 0.5], ["Ga", "2h", 0.5, 0.5, 0.3113], ["Ga", "4i", 0, 0.5, 0.1322]], "relaxed_in": "r²SCAN", "starting_structure": "a calculated one, made by putting other elements into a structure from the Materials Project or the Crystallography Open Database and relaxing it with the learned potential PET-OMat"}, "values": {"filled_shells": {"Sc 3d": {"electrons_per_atom": 2.1, "centre_eV": -2.37, "lower_mark_eV": -6.4, "upper_mark_eV": -0.4}, "Mn 3d": {"electrons_per_atom": 5.8, "centre_eV": -2.73, "lower_mark_eV": -4.4, "upper_mark_eV": -0.9}, "Ga 4s": {"electrons_per_atom": 1.1, "centre_eV": -6.61, "lower_mark_eV": -10.0, "upper_mark_eV": -2.5}, "Ga 4p": {"electrons_per_atom": 2.1, "centre_eV": -3.85, "lower_mark_eV": -8.7, "upper_mark_eV": -1.0}}, "states_at_the_fermi_level_per_eV_per_atom": 0.35, "mean_states_per_eV_per_atom_in_ranges_from_the_fermi_level": {"−1.5 to 0 eV": 0.36, "−0.3 to 0 eV": 0.35, "0 to 0.3 eV": 0.36, "0 to 1.5 eV": 0.47}, "shares_at_the_fermi_level_percent": {"Ga 4p": 41, "Sc 3d": 25, "Mn 3d": 18, "Ga 4s": 12, "the rest": 3}, "states_at_the_fermi_level_per_eV_per_atom_of_its_element": {"Sc 3d": 0.48, "Mn 3d": 0.71, "Ga 4s": 0.06, "Ga 4p": 0.2}}, "ground_state": {"method": "r²SCAN", "program": "our DFT code", "energy_above_hull_meV_per_atom": 8, "magnetic_order": "antiferromagnetic"}, "notes_on_the_results": {"notes": ["Within 1.5 eV of the Fermi level the density of states, per eV and atom and averaged over about 0.1 eV, is highest (0.60) at +0.80 eV. Within 1.5 eV of the Fermi level it is lowest (0.26) at −0.45 eV."]}, "run_times": {"this_property": ["Our DFT code, r²SCAN single point with density of states (22 atoms, 243 k-points, 768-point k-mesh for the density of states, spin-polarised): 67 s on 16 vCPUs (AMD EPYC)."]}}